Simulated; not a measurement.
{"formula": "CsRbIn2I6", "space_group": "R3", "property": "relaxed structure and formation energy", "method": {"name": "r²SCAN+rVV10", "program": "our DFT code"}, "notes": ["A learned potential took the relaxation's first steps, and DFT finished it. No distortion of lower symmetry was looked for, except any that an order of spins or orbitals brings, so the crystal may be unstable against one.", "The values with spin–orbit coupling rest on a further run, with no atom moved. All the others leave it out. In our tests on six compounds, our DFT code and VASP differed by 0.01 eV per atom on average in the coupling's effect on the formation energy.", "The hull is built from a list of measured and predicted phases of these elements, in the same method. Most of those were relaxed by a learned potential and then loosely by DFT, which in a few left the potential's cell as it was.", "A label such as In1 counts that element's sites, in the structure's order.", "The formation energy is relative to bcc Cs, bcc Rb, fcc In and solid I₂.", "Our list of phases has no other structure of this formula, so none was compared."], "caution": "Some of these results are doubtful; see the notes after them.", "values": {"formation_energy_eV_per_atom": -1.049, "energy_above_hull_meV_per_atom": 33, "cohesive_energy_eV_per_atom": 2.61, "band_gap_eV": 0.29, "gap_is_direct": false, "least_direct_gap_eV": 0.85, "density_g_per_cm3": 4.54, "volume_Å3_per_atom": 44.21, "magnetic_order": "none", "formation_energy_with_spin_orbit_eV_per_atom": -1.037, "band_gap_with_spin_orbit_eV": 0.28, "least_direct_gap_with_spin_orbit_eV": 0.83, "dimensions_of_bonding": 3, "is_polar": true, "nearest_neighbours_Å": {"In–I": 2.94, "Rb–I": 3.76, "Cs–I": 3.86}, "neighbours": {"Cs": "9 I (3 at 3.86, 3 at 4.21 and 3 at 4.30 Å) [3 more I at 4.83 Å]", "Rb": "9 I (3 at 3.76, 3 at 4.03 and 3 at 4.45 Å) [3 more I at 4.94 Å]", "In1": "6 I at 2.94 Å [InI₆ octahedron]", "In2": "6 I (3 at 3.19 and 3 at 3.22 Å) [InI₆ octahedron, angles 84 to 95°]", "I1": "2 In at 2.94 and 3.19 Å (161° apart), 1 Cs at 3.86 Å and 2 Rb at 4.03 and 4.45 Å", "I2": "2 In at 2.94 and 3.22 Å (158° apart), 1 Rb at 3.76 Å and 2 Cs at 4.21 and 4.30 Å"}, "lowest_mixture_of_other_formulas": [{"formula": "CsInI3", "space_group": "P2_1/c", "share_of_atoms": 0.5, "formation_energy_eV_per_atom": -1.103, "structure_is_by_analogy": true}, {"formula": "RbInI3", "space_group": "P-1", "share_of_atoms": 0.5, "formation_energy_eV_per_atom": -1.061, "structure_is_by_analogy": true}], "energy_above_that_mixture_meV_per_atom": 33}, "structure": {"cell": {"a": 8.686, "c": 20.298}, "sites": [["Cs", "3a", 0, 0, 0], ["Rb", "3a", 0, 0, 0.4945], ["In", "3a", 0, 0, 0.2521], ["In", "3a", 0, 0, 0.7526], ["I", "9b", 0.0197, 0.4536, 0.002], ["I", "9b", 0.1096, 0.7551, 0.8364]], "relaxed_in": "r²SCAN+rVV10", "before_relaxation": {"source": "a calculated one from the Alexandria database", "space_group": "R3", "cell": {"a": 8.87, "c": 20.915}, "sites": [["Cs", "3a", 0, 0, 0], ["Rb", "3a", 0, 0, 0.4846], ["In", "3a", 0, 0, 0.2511], ["In", "3a", 0, 0, 0.7512], ["I", "9b", 0.0244, 0.4527, 0.0011], ["I", "9b", 0.1079, 0.7504, 0.8371]]}}, "notes_on_the_results": {"notes": ["With a gap as narrow as this crystal's, r²SCAN+rVV10 can put the wrong valley lowest, as it does in Ge.", "Through its 6 I, each In shares corners with 6 In (In–I–In 158 to 161°). That count leaves out Cs and Rb.", "No moments survive from a start with parallel spins.", "The band gap is indirect, from a point near k = (0.74, −0.5, 0.53) to the zone-boundary point k = (0.5, 0, 0.5). The least direct gap lies at a point near k = (0.66, −0.27, 0.27). Here k is in the reciprocal axes of the conventional cell.", "In r²SCAN+rVV10, a gap as narrow as this crystal's is often half the real one, or less."], "on_the_method": {"known_error": "On compounds with a large volume per atom in our tests, it missed measured formation enthalpies by 0.06 eV per atom and volumes by 1.7% on average. Its competing phases and elements may have used any of our builds. Put on one zero, their energies agreed within 0.13 meV per atom in nine of ten, but about one magnetic run in fifty ended in another state."}}, "run_times": {"relaxation_and_ground_state": ["The learned potential PET-MAD, first guess at the structure, which DFT may not use (10 atoms): 17 s on 4 vCPUs (Intel Xeon).", "Our DFT code, r²SCAN+rVV10 single point, 2 runs (10 atoms, 3×3×3 k-mesh): 21 s and 36 s (spin-polarised) on 4 vCPUs (Intel Xeon).", "Our DFT code, r²SCAN+rVV10 relaxation, 2 runs (10 atoms): 19 s (50 k-points, 9 steps) and 30 s (98 k-points, 7 steps) on 16 vCPUs (Intel Xeon).", "Our DFT code, r²SCAN+rVV10 single point with band energies, 5 runs (10 atoms, 4×4×4 k-mesh): from 10 s (bands at 19 k-points) to 17 s (bands at 86 k-points) on 16 vCPUs, summing to 65 s.", "Our DFT code, r²SCAN+rVV10+SOC single point with band energies (10 atoms, 3×3×3 k-mesh, bands at 10 k-points): 20 s on 16 vCPUs (Intel Xeon).", "Together these used 41 vCPU-minutes."]}}